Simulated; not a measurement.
{"formula": "Sc5Se4", "space_group": "I4/m", "property": "magnetic moments under pressure", "method": {"name": "r²SCAN, from cells of slightly less and more volume with the shape and atoms relaxed, at 0 K", "program": "dft", "known_error": "In our tests of r²SCAN on three strongly magnetic metals, the net moment's fall with pressure was within 12% of the measured one in two of them, but three times too small in YFe₂, and in 29 crystals whose d ln m/d ln V was 1 or more, another meta-GGA found no magnetic order in half, and typically differed by a factor of two in the rest."}, "caution": "The crystal's structure or ground state is in some doubt; see the notes after the results.", "structure": {"cell": {"a": 10.538, "c": 3.765}, "sites": [["Sc", "2a", 0, 0, 0], ["Sc", "8h", 0.2894, 0.3875, 0], ["Se", "8h", 0.0769, 0.2489, 0]], "relaxed_in": "r²SCAN", "starting_structure": "a calculated one from the Alexandria database"}, "values": {"log_moment_slope_with_log_volume": 4.22, "hydrostatic_bulk_modulus_GPa": 62.7}, "ground_state": {"method": "r²SCAN", "program": "dft", "energy_above_hull_meV_per_atom": 121, "magnetic_order": "antiferromagnetic", "kind_of_order_is_decided_in_this_method": false}, "notes_on_the_results": {"notes": ["With 2% less and more volume (steps of 0.02 in ln V), and the shape and atoms relaxed, in the same magnetic order, the pressure changes by +1.31 and −1.20 GPa, which is a bulk modulus of 62.7 GPa. Each 1% of volume changes a by 0.33% and c by 0.34%.", "The integral of the spin density's size, which is 0.15 μB per atom, changes by −8.04% when squeezed and by +8.83% when stretched, so d ln m/d ln V is 4.22.", "The remaining notes are on the crystal's structure and ground state.", "The magnetic order is undecided, since the lowest states are too close to rank with confidence. Only some starts reach its moments, and DFT often gives such a metal moments that the real one lacks, so this one's may not be real."]}, "run_times": {"this_property": ["r²SCAN relaxation in a fixed cell, 5 runs (18 atoms, 224 k-points, spin-polarised): from 21 s (1 step) to 54 s (4 steps) on 16 vCPUs (AMD EPYC), summing to 3.3 min."]}}